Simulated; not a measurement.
{"formula": "Gd3Zn11", "space_group": "Immm", "property": "magnetic moments under pressure", "method": {"name": "r²SCAN, from cells of slightly less and more volume with the shape and atoms relaxed, at 0 K", "program": "dft", "known_error": "In our tests of r²SCAN on three strongly magnetic metals, the net moment's fall with pressure was within 12% of the measured one in two of them, but three times too small in YFe₂, and in 29 crystals whose d ln m/d ln V was 1 or more, another meta-GGA found no magnetic order in half, and typically differed by a factor of two in the rest."}, "notes": ["The remaining notes are on the crystal's structure and ground state.", "r²SCAN can choose the wrong magnetic order in a metal."], "structure": {"cell": {"a": 4.35, "b": 8.845, "c": 12.878}, "sites": [["Gd", "2a", 0, 0, 0], ["Gd", "4i", 0, 0, 0.2945], ["Zn", "2d", 0.5, 0, 0.5], ["Zn", "4h", 0, 0.1843, 0.5], ["Zn", "8l", 0, 0.2829, 0.1376], ["Zn", "8l", 0, 0.359, 0.3416]], "relaxed_in": "r²SCAN", "starting_structure": "a measured one from the Crystallography Open Database"}, "values": {"log_moment_slope_with_log_volume": 0.05, "hydrostatic_bulk_modulus_GPa": 81.6}, "ground_state": {"method": "r²SCAN", "program": "dft", "energy_above_hull_meV_per_atom": 0, "magnetic_order": "ferromagnetic"}, "notes_on_the_results": {"notes": ["With 2% less and more volume (steps of 0.02 in ln V), and the shape and atoms relaxed, in the same magnetic order, the pressure changes by +1.71 and −1.56 GPa, which is a bulk modulus of 81.6 GPa. Each 1% of volume changes a by 0.28%, b by 0.39% and c by 0.32%.", "The integral of the spin density's size, which is 1.65 μB per atom, changes by −0.09% when squeezed and by +0.09% when stretched, so d ln m/d ln V is 0.05. The net moment changes by −0.018 and +0.018 μB per formula unit."]}, "run_times": {"this_property": ["r²SCAN relaxation in a fixed cell, 6 runs (14 atoms, 400 k-points, spin-polarised): from 39 s (1 step) to 85 s (4 steps) on 16 vCPUs (AMD EPYC), summing to 6.0 min."]}}